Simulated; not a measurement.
{"formula": "CuAlSe2", "space_group": "I-42d", "property": "relaxed structure and ground state", "method": {"name": "revPBE+D3", "program": "dft", "in_general": "The crystal is relaxed with density functional theory in a plane-wave PAW code, using revPBE+D3, with spin. That is revPBE, a GGA functional, with the D3(BJ) correction for dispersion forces. DFT starts from a learned potential's guess (PET-MAD or PET-OMat) where that lies near the starting structure, and from the starting structure too where the guess goes far. A few collinear magnetic orders are tried wherever a moment survives, and the relaxation keeps the starting symmetry unless such an order lowers it. All this is at 0 K, for perfectly ordered crystals, without zero-point energy, spin–orbit coupling or a Hubbard U."}, "structure": {"cell": {"a": 5.541, "c": 10.945}, "sites": [["Cu", "4a", 0, 0, 0], ["Al", "4b", 0, 0, 0.5], ["Se", "8d", 0.2505, 0.25, 0.125]], "relaxed_in": "revPBE+D3", "starting_structure": "a measured one from the Crystallography Open Database", "before_relaxation": {"space_group": "I-42d", "cell": {"a": 5.617, "c": 10.922}, "sites": [["Cu", "4a", 0, 0, 0], ["Al", "4b", 0, 0, 0.5], ["Se", "8d", 0.26, 0.25, 0.125]]}}, "values": {"volume_Å3_per_atom": 21.0, "density_g_per_cm3": 4.91, "formation_energy_eV_per_atom": -0.512, "band_gap_eV": 1.22, "least_direct_gap_eV": 1.22, "magnetic_order": "none"}, "measured": ["Measured at an unlisted temperature: a = 5.617 Å and c = 10.922 Å (Hahn et al., Zeitschrift für anorganische und allgemeine Chemie 271, 153, 1953; COD 1542202). The relaxed volume is 2.5% smaller. In the measured cell, the relaxed fractional coordinates put every atom within 0.06 Å of its measured place."], "notes_on_the_results": {"notes": ["Relaxed CuAlSe₂: space group I-42d, 8 atoms in the primitive cell, 21.00 Å³ per atom, 4.91 g/cm³", "Neighbours: Cu has 4 Se at 2.39 Å [CuSe₄ tetrahedron]. Al has 4 Se at 2.39 Å [AlSe₄ tetrahedron]. Se has 2 Al at 2.39 Å and 2 Cu at 2.39 Å. The shortest Cu–Cu distance is 3.89 Å, Cu–Al 3.89 Å and Al–Al 3.89 Å.", "Formation energy: −0.512 eV per atom, from fcc Cu (space group Fm-3m), fcc Al (space group Fm-3m) and trigonal Se (space group P3_121).", "Magnetism: no moments survive from a start with parallel spins.", "Band gap (revPBE+D3): 1.22 eV, direct, at Γ."]}, "run_times": {"this_calculation": ["revPBE+D3 single point, 2 runs (8 atoms): 7 s (75 k-points, spin-polarised) and 24 s (245 k-points) on 4 vCPUs (Intel Xeon).", "revPBE+D3 relaxation (8 atoms, 75 k-points, 5 steps): 30 s on 4 vCPUs (Intel Xeon).", "revPBE+D3 single point with band energies, 2 runs (8 atoms, 75 k-points): 5 s (bands at 3 k-points) and 11 s (bands at 61 k-points) on 4 vCPUs.", "s-dftd3, D3 dispersion energies at several volumes (8 atoms): 1 s on 4 vCPUs (AMD EPYC).", "Together these used 5.2 vCPU-minutes."]}}